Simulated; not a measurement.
{"formula": "Ag2Au2Sb", "space_group": "P4/mbm", "property": "Bader charges", "method": {"name": "r²SCAN, with Bader's analysis of the density", "program": "our DFT code", "known_error": "In our tests on over 100 crystals, our DFT code's and VASP's mean charges of an element differed by 0.01 e in the median, and by about 0.3 e at most, in perchlorates, where our DFT code's match a calculation with all the electrons."}, "notes": ["A Bader charge is not an oxidation state: in a salt it's usually smaller, and in an alloy it also counts how the atoms share the space.", "Our own script averages the atoms' charges, and gives any maximum of the density on a bond between two like atoms of a non-metal or metalloid to those atoms.", "Electrons between the atoms, as in an electride, count as an atom's unless the density has a maximum there.", "The values leave out spin–orbit coupling."], "caution": "The crystal's structure or ground state is in some doubt; see the notes after the results.", "values": {"mean_charges_e": {"Ag": 0.21, "Au": -0.37, "Sb": 0.32}, "mean_basin_volumes_Å3": {"Ag": 16.7, "Au": 20.8, "Sb": 24.1}}, "structure": {"cell": {"a": 8.056, "c": 3.049}, "sites": [["Ag", "4g", 0.1249, 0.6249, 0], ["Au", "4h", 0.3287, 0.8287, 0.5], ["Sb", "2b", 0, 0, 0.5]], "relaxed_in": "r²SCAN", "starting_structure": "a calculated one from the Alexandria database"}, "ground_state": {"method": "r²SCAN", "program": "our DFT code", "energy_above_hull_meV_per_atom": 98, "magnetic_order": "none"}, "notes_on_the_results": {"notes": ["The remaining notes are on the crystal's structure and ground state.", "The crystal's relaxation moved far from the starting structure."]}, "run_times": {"this_property": ["Our DFT code, r²SCAN single point with Bader charges (10 atoms, 450 k-points): 40 s on 4 vCPUs (Intel Xeon)."]}}